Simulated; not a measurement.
{"formula": "Tl3Rh2NpSe6", "space_group": "C2/m", "property": "band gap", "method": {"name": "HSE06, without phonons or spin–orbit coupling", "program": "dft", "known_error": "In our tests HSE06 left no gap in two magnets that are measured to have one of about 1 eV or more."}, "notes": ["The calculation keeps the crystal's symmetry, so it could miss a gap that needs orbitals or charges to order, or atoms to pair.", "The remaining notes are on the crystal's structure and ground state.", "A partly filled 5f shell has several states in r²SCAN, and a calculation can end in one that is up to 0.1 eV per atom above the lowest, with another gap and another ranking of the magnetic orders.", "The ground state's moments on neptunium are the spins alone, without the orbital moments that spin–orbit coupling brings. The real moments on neptunium, and their order, may be quite different, or they may vanish.", "r²SCAN puts the filled 5f levels of neptunium too high and the empty ones too low, which can close a gap.", "r²SCAN can give a metal moments that are too large, or that the real one lacks, and can choose the wrong order."], "values": {"band_gap_eV": 0.0}, "structure": {"cell": {"a": 6.417, "b": 11.185, "c": 8.641, "beta": 106.51}, "sites": [["Tl", "2a", 0, 0, 0], ["Tl", "4g", 0, 0.3391, 0], ["Rh", "4h", 0, 0.1665, 0.5], ["Np", "2d", 0, 0.5, 0.5], ["Se", "4i", 0.198, 0, 0.6796], ["Se", "8j", 0.2537, 0.3156, 0.6823]], "relaxed_in": "r²SCAN", "starting_structure": "a calculated one from the Alexandria database"}, "ground_state": {"method": "r²SCAN", "program": "dft", "energy_above_hull_meV_per_atom": 60, "band_gap_eV": 0.0, "band_gap_with_spin_orbit_eV": 0.0, "magnetic_order": "antiferromagnetic"}, "run_times": {"this_property": ["HSE06 single point with band energies, unfinished (24 atoms, 30 k-points, bands at 12 k-points, spin-polarised): 10 h on 32 vCPUs (Intel Xeon).", "PBEsol+U single point, 3 runs (24 atoms, 9 k-points, spin-polarised): 1.8 to 4.1 min each on 4 vCPUs (Intel Xeon), summing to 7.9 min.", "PBEsol+U search for the lowest filling of the orbitals (24 atoms, 9 k-points, spin-polarised, light settings): 15 min on 4 vCPUs (Intel Xeon).", "HSE06 single point with band energies, 3 runs (24 atoms, 30 k-points, bands at 12 k-points, spin-polarised): 32 min to 2.9 h each on 32 vCPUs (Intel Xeon), summing to 4.5 h.", "Together these used 464 vCPU-hours."]}}